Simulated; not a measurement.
{"formula": "Ho2UO6", "space_group": "Immm", "property": "electric field gradients and quadrupole couplings", "method": {"name": "r²SCAN", "program": "our DFT code", "known_error": "In our tests on 74 crystals, 83 quadrupole couplings of various elements lay typically 10% from the measured ones, and within 25% four times in five, though small ones can be far off."}, "notes": ["The gradients are for atoms at rest. Vzz is the tensor's principal value of largest size. A coupling is the size of eQVzz/h, for the isotope's tabulated quadrupole moment Q (Stone, IAEA, INDC(NDS)-0833, 2021). A site's number counts its element's sites in the structure's order. The gradients are calculated with harder PAW data than usual, which can change the gradients at elements other than U by about a tenth.", "Spin–orbit coupling is left out, which can move the gradients at and beside U. In our tests it moved some heavy elements' by next to nothing, and Bi's in Bi₂Se₃ by over half.", "Any hyperfine field from the 4f moments of Ho is left out.", "The remaining notes are on the crystal's structure and ground state.", "Ho is calculated as trivalent, with its 4f electrons held in the core, so their moment and levels are left out. Its PAW file is pslibrary's, regenerated with an added f projector that was set by agreement with VASP.", "Where empty 5f levels set the gap, that in r²SCAN can be far narrower than a hybrid functional's, and we haven't tested it against measurement.", "With spin–orbit coupling a gap in r²SCAN is usually too narrow, so it needn't be nearer the real one than the gap without.", "The ground state's values with spin–orbit coupling are our DFT code's without it, plus the changes that VASP finds in r²SCAN, since our DFT code can't add it with our PAW files that hold 4f electrons in the core."], "caution": "Some of these results are doubtful; see the notes after them.", "values": {"sites": {"Ho": {"Vzz_1e21_V_per_m2": null}, "U": {"Vzz_1e21_V_per_m2": -8.9, "asymmetry": 0.83, "Vzz_axis": "along c"}, "O1": {"Vzz_1e21_V_per_m2": -3.06, "asymmetry": 0.87, "isotope": "17O", "quadrupole_coupling_size_MHz": 1.89, "highest_NQR_line_MHz": 0.512}, "O2": {"Vzz_1e21_V_per_m2": 2.77, "asymmetry": 0.08, "isotope": "17O", "quadrupole_coupling_size_MHz": 1.72, "highest_NQR_line_MHz": 0.514}}}, "structure": {"cell": {"a": 3.799, "b": 5.292, "c": 11.004}, "sites": [["Ho", "4i", 0, 0, 0.3331], ["U", "2a", 0, 0, 0], ["O", "4h", 0, 0.2654, 0.5], ["O", "8l", 0, 0.2421, 0.1572]], "relaxed_in": "r²SCAN", "starting_structure": "a calculated one from the Alexandria database"}, "ground_state": {"method": "r²SCAN", "program": "our DFT code", "energy_above_hull_meV_per_atom": 0, "magnetic_order_without_4f_moments": "none"}, "notes_on_the_results": {"notes": ["In 10²¹ V/m², Vzz comes out as +2.62 (asymmetry 0.25) at Ho. That isn't given as a value, since the 4f electrons are frozen as a round shell, which leaves out their own gradient.", "Where the asymmetry is near 1, Vzz's sign and axis say little.", "The remaining notes are on the crystal's structure and ground state.", "The ground state's band edges weren't searched for again with spin–orbit coupling, so its gap with that may be too wide."]}, "run_times": {"this_property": ["Our DFT code, r²SCAN single point with electric field gradients (9 atoms, 360 k-points, 800 eV cutoff): 27 s on 4 vCPUs (Intel Xeon)."]}}